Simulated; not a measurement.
{"formula": "EuMn2Sb2", "space_group": "P-3m1", "property": "optical response and colour of a metal", "method": {"name": "r²SCAN+rVV10", "program": "dft", "known_error": "In our tests on 21 metals, its reflectance near 633 nm missed the measured one by 4 percentage points in the median, but by 19 to 28 in copper, TiN and AuAl₂, and in an earlier test by 38 in VN."}, "notes": ["The spectrum is that of independent particles, without local fields or spin–orbit coupling. The free electrons' damping isn't calculated, but taken as 0.1 eV. The transitions between bands are smeared by 0.1 eV, and their lifetimes, which would smooth peaks and dips, are left out.", "A reflectance is a flat surface's at normal incidence, and the colour is that of its mirror reflection in daylight. They and ε are means over polarisations. The film is free-standing and has that mean ε, and the sunlight is AM1.5G. The sphere is far smaller than the wavelength, and a value for a range is a mean over photon energy.", "The remaining notes are on the crystal's structure and ground state.", "r²SCAN can make the volume of a compound of divalent Eu 5% too small.", "r²SCAN+rVV10 can give a metal moments that are too large, or that the real one lacks, and can choose the wrong order.", "r²SCAN's large moments on Mn made several metals' volumes over 5% too large in our tests."], "caution": "Some of these results are doubtful; see the notes after them.", "structure": {"cell": {"a": 4.53, "c": 7.508}, "sites": [["Eu", "1a", 0, 0, 0], ["Mn", "2d", "1/3", "2/3", 0.3801], ["Sb", "2d", "1/3", "2/3", 0.741]], "relaxed_in": "r²SCAN+rVV10", "starting_structure": "a measured one from the Crystallography Open Database"}, "values": {"unscreened_plasma_energy_of_free_electrons_eV": null, "polarisation_of_plasmon_and_onset": "none, as they are those of the mean ε", "lowest_plasmon_eV": null, "interband_onset_eV": null, "reflectance_percent": {"450 nm": 40, "550 nm": 37, "633 nm": 37, "650 nm": 37}, "permittivity_at_633_nm": {"ε1": 12, "ε2": 9.3}, "interband_ε2": {"0.5 eV": 7.4, "0.75 eV": 5.9, "1 eV": 3.9, "1.25 eV": 4.2, "1.5 eV": 5.0, "2 eV": 9.3, "3 eV": 12, "5 eV": 8.5}, "colour_CIELAB": {"L*": 68, "a*": -1, "b*": -3, "C*": 3}, "sunlight_absorbed_by_an_opaque_piece_percent": 63, "daylight_through_a_10_nm_film_percent": 37, "width_of_hyperbolic_range_eV": 0.0, "absorption_of_a_small_sphere_in_water_um2_per_um3": {"400 to 700 nm": 9.4, "700 to 1350 nm": 2.3}, "mean_interband_ε2_from_800_to_2500_nm": 5.1}, "ground_state": {"method": "r²SCAN+rVV10", "program": "dft", "energy_above_hull_meV_per_atom": 0, "magnetic_order": "ferrimagnetic", "kind_of_order_is_decided_in_this_method": false}, "notes_on_the_results": {"notes": ["In this method it is a semimetal, whose few free carriers depend on how the Fermi level is smeared. Their plasma energy comes out about 0.7 eV (0.7 across c and 0.5 along c), which is too rough to count as a value, and the plasmon gets none either.", "Up to 8 eV, the mean ε₂ of the transitions between bands has local peaks of 7.6 at 0.6 eV and 12 at 3.2 eV. It is already over 1 at 0.3 eV, the lowest energy that is looked at, so no onset is given.", "At 633 nm, depending on the polarisation, it reflects 34% across c and 43% along c, a contrast of 9 points.", "The absorption of a small sphere of it in water has no strong, clear peak between 0.5 and 5 eV, but rises to 53 μm² per μm³ by 5 eV. The sphere's plasmon needs ε₁ near −3.5 and a small ε₂.", "From 5.31 eV to 5.42 eV, ε₁ is negative for one polarisation and positive for another, and that is the widest of several such stretches. But to count as hyperbolic it has to be larger in size than ε₂ in both, and no such range is 0.05 eV wide. Within that stretch it comes nearest at 5.38 eV, where ε is −0.06 + 7.9i across c and 0.08 + 8.1i along c.", "These are the figures of the magnetic order that is given, and can change much with that order. The plasma energy and colour can be far off if the moments are false. Its magnetic order, with its orbitals, has less symmetry than the structure, and so adds to any difference between polarisations. Domains, or warmth, would average that part out. r²SCAN+rVV10 misplaces the f levels of Eu, so the transitions from or to them are unreliable.", "The remaining notes are on the crystal's structure and ground state.", "The magnetic order is undecided, since the lowest states are too close to rank with confidence.", "In its magnetic order, a distortion shifts atoms by up to 0.02 Å, which is averaged out in the structure that is given.", "r²SCAN puts europium's filled 4f states too high, which often closes a gap, and then makes its magnetic order unreliable. In that functional the crystal's electrons nearly fill whole bands, so the real one may well be a semiconductor.", "Spin–orbit coupling takes the ground state's density of states at the Fermi level from 0.12 to 0.34 per eV per atom."]}, "run_times": {"this_property": ["r²SCAN+rVV10 single point with independent-particle optics (5 atoms, 900 k-points, 450-point k-mesh for the optics, 103 bands, k·p interpolation between the k-points, spin-polarised): 54 s on 16 vCPUs (AMD EPYC)."]}}